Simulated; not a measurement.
{"formula": "YCuSeS", "space_group": "P3m1", "property": "relaxed structure and formation energy", "method": {"name": "r²SCAN", "program": "dft", "known_error": "On compounds other than oxides and halides in our tests, it missed measured formation enthalpies by 0.06 eV per atom and volumes by 1.6% on average. Its competing phases and elements may have used any of our builds. Put on one zero, their energies agreed within 0.13 meV per atom in nine of ten, but about one magnetic run in fifty ended in another state."}, "notes": ["A learned potential took the relaxation's first steps, and DFT finished it. No distortion of lower symmetry was looked for, except any that an order of spins or orbitals brings, so the crystal may be unstable against one.", "The hull is built from a list of measured and predicted phases of these elements, in the same method. Most of those were relaxed by a learned potential and then loosely by DFT, which in a few left the potential's cell as it was.", "In our tests the cohesive energies of 22 transition metals missed by 0.4 eV per atom on average, and a compound carries its elements' errors in proportion.", "The formation energy is relative to hcp Y (ferromagnetic in r²SCAN, unlike the real metal; the moments lower that metal by about 40 meV per Y atom), fcc Cu, trigonal Se and orthorhombic S₈.", "Our list of phases has no other structure of this formula, so none was compared.", "r²SCAN puts Cu's and Ag's filled d levels too high, so such a compound's gap is typically 0.6 to 1.1 eV too narrow, and can close."], "structure": {"cell": {"a": 4.033, "c": 6.194}, "sites": [["Y", "1a", 0, 0, 0], ["Cu", "1b", "1/3", "2/3", 0.413], ["Se", "1c", "2/3", "1/3", 0.2867], ["S", "1b", "1/3", "2/3", 0.7812]], "relaxed_in": "r²SCAN", "before_relaxation": {"source": "a calculated one, made by putting other elements into a structure from the Materials Project or the Crystallography Open Database and relaxing it with the learned potential PET-OMat", "space_group": "P3m1", "cell": {"a": 4.05, "c": 6.195}, "sites": [["Y", "1a", 0, 0, 0], ["Cu", "1b", "1/3", "2/3", 0.4125], ["Se", "1c", "2/3", "1/3", 0.2852], ["S", "1b", "1/3", "2/3", 0.7818]]}}, "values": {"formation_energy_eV_per_atom": -1.519, "energy_above_hull_meV_per_atom": 3, "cohesive_energy_eV_per_atom": 4.89, "band_gap_eV": 1.49, "gap_is_direct": false, "least_direct_gap_eV": 2.04, "density_g_per_cm3": 5.01, "volume_Å3_per_atom": 21.81, "magnetic_order": "none", "dimensions_of_bonding": 3, "is_polar": true, "nearest_neighbours_Å": {"Cu–S": 2.28, "Cu–Se": 2.46, "Y–S": 2.69}, "neighbours": {"Y": "3 S at 2.69 Å and 3 Se at 2.93 Å [YS₃Se₃ octahedron, angles 87 to 97°]", "Cu": "1 S at 2.28 Å and 3 Se at 2.46 Å [CuSSe₃ tetrahedron]", "Se": "3 Cu at 2.46 Å and 3 Y at 2.93 Å", "S": "1 Cu at 2.28 Å and 3 Y at 2.69 Å"}, "shortest_distances_of_other_pairs_Å": {"Y–Cu": 3.46}, "lowest_mixture_of_other_formulas": [{"formula": "Y2SeS2", "space_group": "Immm", "share_of_atoms": 0.625, "formation_energy_eV_per_atom": -2.339, "structure_is_by_analogy": true}, {"formula": "Cu3Se2", "space_group": "P-42_1m", "share_of_atoms": 0.312, "formation_energy_eV_per_atom": -0.191, "structure_is_from": "the Materials Project"}, {"formula": "Cu", "share_of_atoms": 0.062}], "energy_above_that_mixture_meV_per_atom": 3}, "notes_on_the_results": {"notes": ["Through its 3 Se and 3 S, Y shares edges with 6 Y and 3 Cu, and corners with 6 Cu. Through its 3 Se and 1 S, Cu shares edges with 3 Y, and corners with 6 Y and 6 Cu (Cu–Se–Cu 110°).", "No moments survive from a start with parallel spins.", "The band gap is indirect, from Γ to L. The least direct gap lies at Γ."]}, "run_times": {"relaxation_and_ground_state": ["The learned potential PET-MAD, first guess at the structure, which DFT may not use (4 atoms): 11 s on 4 vCPUs (AMD EPYC).", "r²SCAN single point, 2 runs (4 atoms): 8 s (144 k-points, spin-polarised) and 14 s (450 k-points) on 4 vCPUs (AMD EPYC).", "r²SCAN relaxation (4 atoms, 144 k-points, 6 steps): 11 s on 4 vCPUs (AMD EPYC).", "r²SCAN single point with band energies, 3 runs (4 atoms, 144 k-points): from 7 s (bands at 15 k-points) to 12 s (bands at 104 k-points) on 4 vCPUs (AMD EPYC), summing to 27 s.", "Together these used 4.7 vCPU-minutes."]}}